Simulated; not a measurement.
{"formula": "YZnSn2", "space_group": "P4/mmm", "property": "optical response and colour of a metal", "method": {"name": "r²SCAN", "program": "dft", "known_error": "In our tests on 21 metals, its reflectance near 633 nm missed the measured one by 4 percentage points in the median, but by 19 to 28 in copper, TiN and AuAl₂, and in an earlier test by 38 in VN."}, "notes": ["The spectrum is that of independent particles, without local fields or spin–orbit coupling. The free electrons' damping isn't calculated, but taken as 0.1 eV. The transitions between bands are smeared by 0.1 eV, and their lifetimes, which would smooth peaks and dips, are left out.", "A reflectance is a flat surface's at normal incidence, and the colour is that of its mirror reflection in daylight. They and ε are means over polarisations. The film is free-standing and has that mean ε, and the sunlight is AM1.5G. The sphere is far smaller than the wavelength, and a value for a range is a mean over photon energy.", "The lowest plasmon is taken as the first energy at which ε₁ rises through zero with an ε₂ under 2, or under 5 if that zero is sharp. The strongest peak of energy loss can lie far higher. Over 8 eV ε₁ often grazes zero, so the plasmon can be many eV wide, and another zero could have counted. Its energy hasn't been tested against measurement.", "The remaining notes are on the crystal's structure and ground state.", "r²SCAN puts grey tin, the reference for Sn, about 0.1 eV per atom too far below white tin, the metal (against the real difference in Mehl et al., arXiv:2010.07168). So a metal's formation energy can be about 0.1 eV too high for each Sn atom, as our fit to measured intermetallics also finds, with a wide scatter. That changes its energy above the hull only where elemental Sn is a competing phase."], "caution": "The crystal's structure or ground state is in some doubt; see the notes after the results.", "structure": {"cell": {"a": 4.589, "c": 4.395}, "sites": [["Y", "1a", 0, 0, 0], ["Zn", "1c", 0.5, 0.5, 0], ["Sn", "2e", 0, 0.5, 0.5]], "relaxed_in": "r²SCAN", "starting_structure": "a calculated one from the Alexandria database"}, "values": {"unscreened_plasma_energy_of_free_electrons_eV": 7.18, "least_unscreened_plasma_energy_over_polarisations_eV": 6.56, "polarisation_of_plasmon_and_onset": "across c", "lowest_plasmon_eV": 13.88, "interband_onset_eV": null, "reflectance_percent": {"450 nm": 67, "550 nm": 67, "633 nm": 68, "650 nm": 69}, "permittivity_at_633_nm": {"ε1": -13, "ε2": 19}, "interband_ε2": {"0.5 eV": 88, "0.75 eV": 55, "1 eV": 35, "1.25 eV": 27, "1.5 eV": 23, "2 eV": 18, "3 eV": 12, "5 eV": 7.2}, "plasmonic_quality_−ε1/ε2_at_633_nm": 0.69, "colour_CIELAB": {"L*": 85, "a*": 2, "b*": 1, "C*": 2}, "sunlight_absorbed_by_an_opaque_piece_percent": 25, "daylight_through_a_10_nm_film_percent": 22, "width_of_hyperbolic_range_eV": 0.0, "absorption_of_a_small_sphere_in_water_um2_per_um3": {"400 to 700 nm": 13, "700 to 1350 nm": 3.3}, "mean_interband_ε2_from_800_to_2500_nm": 42}, "ground_state": {"method": "r²SCAN", "program": "dft", "energy_above_hull_meV_per_atom": 106, "magnetic_order": "none"}, "notes_on_the_results": {"notes": ["The free electrons' plasma energy is 7.18 eV (7.5 across c and 6.6 along c). The plasmon is given for light polarised across c, where the crystal conducts best. With the transitions between bands, the lowest plasmon lies at 13.88 eV, where that polarisation's ε₁ rises through zero and ε₂, with the free electrons' part, is 0.30.", "For light polarised across c, the ε₂ of the transitions between bands is already over 1 at 0.3 eV, the lowest energy that is looked at, so no onset is given. A clear window, in which it stays under 1 just above the plasmon, is looked for only where the plasmon lies under 5 eV.", "At 633 nm, by axis, ε is −18 + 18i across c and −3.1 + 20i along c. Depending on the polarisation, it reflects 74% across c and 57% along c, a contrast of 18 points by the unrounded values.", "The absorption of a small sphere of it in water has no strong, clear peak between 0.5 and 5 eV, but rises to 73 μm² per μm³ by 5 eV. The sphere's plasmon needs ε₁ near −3.5 and a small ε₂.", "The remaining notes are on the crystal's structure and ground state.", "Another structure of this formula, one from the Materials Project in space group P4/nmm, lies 74 meV per atom below the crystal."]}, "run_times": {"this_property": ["r²SCAN single point with independent-particle optics (4 atoms, 640 k-points, 320-point k-mesh for the optics, 59 bands, k·p interpolation between the k-points): 40 s on 4 vCPUs (Intel Xeon)."]}}